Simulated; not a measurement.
{"formula": "AgAlS2", "space_group": "P3m1", "property": "effective masses", "method": {"name": "r²SCAN without spin–orbit coupling or phonons, as the bare bands' conductivity masses, averaged over each edge's carriers at 300 K", "program": "The DFT code and BoltzTraP2 26.3.1", "known_error": "In our tests against HSE06 with spin–orbit coupling, r²SCAN's mean masses were 8% off for the electrons of 12 semiconductors and 13% off for the holes of nine, which were mostly too light."}, "notes": ["A carrier's mass is the harmonic mean over directions.", "The distance to the next band is the least at one k-point, among the states within 0.1 eV of the edge.", "Coordinates of k are in the reciprocal axes of the conventional cell.", "The remaining notes are on the crystal's structure and ground state.", "The measured crystal that matches it was made under high pressure, and may be only metastable at normal pressure.", "A real form can lie above another if it is made at high pressure or temperature. DFT can also misrank two forms, as r²SCAN puts rutile above anatase, and hcp Co above bcc.", "r²SCAN puts Cu's and Ag's filled d levels too high, so such a compound's gap is typically 0.6 to 1.1 eV too narrow, and can close."], "structure": {"cell": {"a": 3.518, "c": 6.852}, "sites": [["Ag", "1a", 0, 0, 0], ["Al", "1b", "1/3", "2/3", 0.4651], ["S", "1a", 0, 0, 0.6461], ["S", "1c", "2/3", "1/3", 0.2613]], "relaxed_in": "r²SCAN", "starting_structure": "a measured one from the Crystallography Open Database"}, "values": {"electron_mass_mₑ": 0.27, "electron_masses_by_direction_mₑ": {"in the ab plane": 0.33, "along c": 0.2}, "electron_density_of_states_mass_mₑ": 0.31, "effective_density_of_conduction_states_at_300_K_per_cm3": 4.3e+18, "conduction_bottom_at": "Γ", "distance_to_the_next_conduction_band_eV": 2.92, "hole_mass_mₑ": 0.93, "hole_masses_by_direction_mₑ": {"in the ab plane": 0.83, "along c": 1.2}, "hole_density_of_states_mass_mₑ": 3.7, "effective_density_of_valence_states_at_300_K_per_cm3": 1.8e+20, "valence_top_at": "near k = (0, 0.14, 0.06)", "distance_to_the_next_valence_band_eV": 0.0}, "ground_state": {"method": "r²SCAN", "program": "dft", "energy_above_hull_meV_per_atom": 74, "magnetic_order": "none"}, "notes_on_the_results": {"notes": ["The remaining notes are on the crystal's structure and ground state.", "The crystal lies 74 meV per atom above another structure of this formula, a measured one (COD 1509153) in space group I-42d."]}, "run_times": {"this_property": ["r²SCAN single point with band energies, 6 runs (4 atoms, 196 k-points): from 6 s (bands at 1 k-point) to 19 s (bands at 320 k-points) on 4 vCPUs, summing to 82 s.", "BoltzTraP2, band interpolation and Boltzmann transport (4 atoms, 3 bands, 597 irreducible k-points): 10 s on 4 vCPUs (Intel Xeon).", "Together these used 6.1 vCPU-minutes."]}}